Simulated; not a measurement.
{"formula": "Cu4Se3Br", "space_group": "Pmn2_1", "property": "relaxed structure and formation energy", "method": {"name": "r²SCAN", "program": "dft", "known_error": "On compounds other than oxides and halides in our tests, it missed measured formation enthalpies by 0.06 eV per atom and volumes by 1.6% on average. Its competing phases and elements may have used any of our builds. Put on one zero, their energies agreed within 0.13 meV per atom in nine of ten, but about one magnetic run in fifty ended in another state."}, "notes": ["A learned potential took the relaxation's first steps, and DFT finished it. No distortion of lower symmetry was looked for, except any that an order of spins or orbitals brings, so the crystal may be unstable against one.", "The hull is built from a list of measured and predicted phases of these elements, in the same method. Most of those were relaxed by a learned potential and then loosely by DFT, which in a few left the potential's cell as it was.", "In our tests the cohesive energies of 22 transition metals missed by 0.4 eV per atom on average, and a compound carries its elements' errors in proportion.", "The states at the Fermi level are averaged over about 0.1 eV.", "A label such as Cu1 counts that element's sites, in the structure's order.", "The formation energy is relative to fcc Cu, trigonal Se and solid Br₂.", "Our list of phases has no other structure of this formula, so none was compared.", "r²SCAN binds monovalent Cu in halides too weakly against divalent Cu and the metal, by 0.3 to 0.5 eV for each Cu atom in our tests against measurement. So it makes the real CuCl, CuBr and CuI unstable, and halides with less Cu too stable."], "structure": {"cell": {"a": 7.593, "b": 6.719, "c": 6.567}, "sites": [["Cu", "2a", 0, 0.1606, 0], ["Cu", "2a", 0, 0.8104, 0.4632], ["Cu", "4b", 0.2369, 0.6578, 0.9614], ["Se", "2a", 0, 0.8284, 0.1074], ["Se", "4b", 0.2489, 0.3385, 0.1066], ["Br", "2a", 0, 0.1586, 0.6097]], "relaxed_in": "r²SCAN", "before_relaxation": {"source": "a calculated one from the Alexandria database", "space_group": "Pmn2_1", "cell": {"a": 7.736, "b": 6.785, "c": 6.6}, "sites": [["Cu", "2a", 0, 0.1587, 0], ["Cu", "2a", 0, 0.8099, 0.4618], ["Cu", "4b", 0.238, 0.6567, 0.9612], ["Se", "2a", 0, 0.8257, 0.1037], ["Se", "4b", 0.2487, 0.336, 0.1037], ["Br", "2a", 0, 0.1594, 0.6058]]}}, "values": {"formation_energy_eV_per_atom": -0.227, "energy_above_hull_meV_per_atom": 24, "cohesive_energy_eV_per_atom": 3.29, "band_gap_eV": 0.0, "states_at_fermi_level_per_eV_per_atom": 0.65, "unenhanced_sommerfeld_coefficient_mJ_per_K2_per_mol_of_atoms": 1.53, "density_g_per_cm3": 5.66, "volume_Å3_per_atom": 20.94, "magnetic_order": "none", "dimensions_of_bonding": 3, "is_polar": true, "nearest_neighbours_Å": {"Cu–Se": 2.33, "Cu–Br": 2.53}, "neighbours": {"Cu1": "3 Se at 2.34 Å and 1 Br at 2.56 Å [CuSe₃Br tetrahedron, angles 107 to 113°]", "Cu2": "3 Se (1 at 2.34 and 2 at 2.35 Å) and 1 Br at 2.53 Å [CuSe₃Br tetrahedron, angles 104 to 115°]", "Cu3": "3 Se (1 at 2.33, 1 at 2.34 and 1 at 2.35 Å) and 1 Br at 2.54 Å [CuSe₃Br tetrahedron, angles 102 to 116°]", "Se1": "4 Cu at 2.34 Å", "Se2": "4 Cu (1 at 2.33, 1 at 2.34 and 2 at 2.35 Å)", "Br": "4 Cu (1 at 2.53, 2 at 2.54 and 1 at 2.56 Å)"}, "shortest_distances_of_other_pairs_Å": {"Cu–Cu": 3.6}, "lowest_mixture_of_other_formulas": [{"formula": "CuSe", "space_group": "P-3m1", "share_of_atoms": 0.625, "formation_energy_eV_per_atom": -0.203, "structure_is_from": "our own calculations"}, {"formula": "Cu3Br4", "space_group": "P-43m", "share_of_atoms": 0.219, "formation_energy_eV_per_atom": -0.432, "structure_is_from": "OQMD"}, {"formula": "Cu3Se2", "space_group": "P-42_1m", "share_of_atoms": 0.156, "formation_energy_eV_per_atom": -0.191, "structure_is_from": "the Materials Project"}], "energy_above_that_mixture_meV_per_atom": 24}, "notes_on_the_results": {"notes": ["Through its 3 Se and 1 Br, each Cu shares corners with 12 Cu (Cu–Se/Br–Cu 101 to 113°).", "The relaxed crystal is itself among the listed phases, one from Alexandria.", "No lower state came from starting with parallel or opposed spins."]}, "run_times": {"relaxation_and_ground_state": ["The learned potential PET-MAD, first guess at the structure, which DFT may not use (16 atoms): 12 s on 4 vCPUs (AMD EPYC).", "r²SCAN single point, 2 runs (16 atoms): 43 s (36 k-points, spin-polarised) and 45 s (96 k-points, light settings) on 4 vCPUs (Intel Xeon).", "r²SCAN single point, 10 runs (16 atoms): from 20 s to 53 s (both of those: 96 k-points, spin-polarised, light settings) on 16 vCPUs (Intel Xeon), summing to 5.0 min.", "r²SCAN relaxation (16 atoms, 120 k-points, 4 steps): 29 s on 16 vCPUs (Intel Xeon).", "r²SCAN single point with band energies (16 atoms, 150 k-points, bands at 142 k-points): 54 s on 16 vCPUs (Intel Xeon).", "Together these used 1.8 vCPU-hours."]}}